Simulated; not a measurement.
{"formula": "ZnInGaO4", "space_group": "R3m", "property": "point defect", "of": {"defect": "Li on Zn's site"}, "method": {"name": "r²SCAN supercell at one k-point, searched from several starting structures in PBEsol, relaxed in VASP, given its energies by single points in our DFT code, corrected for its size, and set against HSE06's band edges, with VASP's changes of energy in a larger supercell of 175 atoms", "program": "VASP 6.6.1 for the supercells' structures, with our DFT code for their energies, our DFT code for the band edges and the permittivity, and pydefect 0.10.1 for the correction", "known_error": "Twenty-four acceptors' levels were 0.26 eV from measured ones on average, and mostly too deep, and localised holes were up to 0.8 eV too deep; formation energies were 0.5 eV off for Schottky and Frenkel pairs, nearly all in halides, and a like calculation of neutral oxygen vacancies was 0.8 eV off; those tests had no larger supercell, with which 21 acceptors' error fell from 0.22 to 0.16 eV. All those tests but the oxygen vacancies' had VASP's energies for the supercells, and not our DFT code's. The cells weren't relaxed again in our DFT code, which would usually change the energies only slightly. A capture's relaxation and emission peak are more sensitive to that."}, "notes": ["Charges from +3 to −1 were calculated, in a supercell of 63 atoms whose images lie 9.9 Å apart. There, at one mean-value k-point, away from Γ, VASP relaxed 19 defect structures with PBEsol, and then, with r²SCAN, the best at each charge that the defect held. A relaxation stops, often at its first step in the second functional, once it is predicted to gain under 4 meV more in the first or 8 meV in the second, and that gain is counted. One that runs out of steps may have up to 50 meV left. The size correction (after Kumagai and Oba) uses a static permittivity of 9.4 to 13.0 by axis.", "The remaining notes are on the crystal's structure and ground state.", "The gap of an oxide of Zn, Cd, In or tetravalent Sn in r²SCAN is often half the real one."], "caution": "Some of these results are doubtful; see the notes after them.", "structure": {"cell": {"a": 3.311, "c": 25.764}, "sites": [["Zn", "3a", 0, 0, 0], ["In", "3a", 0, 0, 0.2157], ["Ga", "3a", 0, 0, 0.4316], ["O", "3a", 0, 0, 0.0977], ["O", "3a", 0, 0, 0.3553], ["O", "3a", 0, 0, 0.5074], ["O", "3a", 0, 0, 0.9235]], "relaxed_in": "r²SCAN", "starting_structure": "a calculated one from the Materials Project"}, "values": {"host_band_gap_eV": 3.01, "stable_charges": null, "transition_levels": [{"charges": "+2/+1", "above_valence_band_eV": null, "below_conduction_band_eV": null}, {"charges": "+1/0", "above_valence_band_eV": null, "below_conduction_band_eV": null}, {"charges": "0/-1", "above_valence_band_eV": 0.81, "below_conduction_band_eV": 2.2, "kind": "hole localised at the defect"}], "formation_energy_with_fermi_level_at_valence_band_top_eV": {"+2": 0.88, "+1": null, "0": 2.19, "-1": 3.0}, "formation_energy_with_fermi_level_in_mid_gap_eV": 1.49, "growth_for_these_energies": {"favours_the_defect": "most", "chemical_potentials_from_elements_at_0_K_eV": {"Li": -2.91, "Zn": -2.17}, "in_equilibrium_with": ["the phases into which the crystal would decompose, in its place", "O₂ gas at 1000 K and 1 bar", "solid In₂O₃ from the Materials Project", "solid LiGaO₂ from the Materials Project"]}, "unpaired_electrons": {"+2": 1, "+1": 0, "0": 1, "-1": 0}, "capture_of_a_carrier": {"charge_before": 0, "captures": "electron", "zero_phonon_line_eV": 2.2, "relaxation_energy_eV": 0.85, "mean_phonon_energy_meV": 50, "huang_rhys_factor": 16.9, "classical_barrier_to_nonradiative_capture_eV": 0.53, "emission_peak_if_radiative_eV": 1.35, "emission_width_at_300_K_eV": 0.56}}, "ground_state": {"method": "r²SCAN", "program": "our DFT code", "energy_above_hull_meV_per_atom": 22, "magnetic_order": "none"}, "notes_on_the_results": {"notes": ["Aligned by the mean electrostatic potential, HSE06's valence-band top lies 0.96 eV below r²SCAN's, and its conduction-band bottom 0.29 eV above r²SCAN's, whose gap is 1.76 eV with the supercell's settings. Unless it is said below, a deep level stays put while those edges move, so its depth changes by that edge's shift.", "The formation energies and levels are from single points in our DFT code with r²SCAN, at the same k-point, on the structures that VASP relaxed: the perfect cell's and the defect's at charges of +3, +2, +1, 0 and −1, and also as the trapped hole distorts it. The elements' energies are our DFT code's too, as the chemical potentials are. The structures, the spins, the orbitals that decide which states count, the changes in the larger supercell and the relaxation that follows a capture are VASP's. So are r²SCAN's own gap and band edges above, and the energy by which the perfect crystal traps a carrier, which therefore compares only roughly with the energies here.", "With r²SCAN, VASP also relaxed the states that are stable or nearly so in a larger supercell, of 175 atoms whose images lie 12.8 Å apart, and corrected them likewise. That changed their energies by −0.18 eV at +2, −0.10 eV at +1, +0.03 eV at 0 with the hole trapped and −0.02 eV at −1. The results include those changes, while the structures, the relaxation that follows a capture and any other state's energy are the first cell's. Counting from the valence-band top, the first cell alone gave (+2/0) unsettled at 0.55 eV; (0/−1) at 0.86 eV.", "The charges' crossing (+2/−1) lies 0.70 eV above the valence-band top. At the level (0/−1) the hole is localised on a single O (one with 1 Ga, 1 Li and 2 Zn neighbours). Its energy is taken from the orbital that it empties, in the distorted cell with that orbital filled, since r²SCAN would spread it out, and moves with the valence-band top from r²SCAN to HSE06.", "At a charge of −1, it has 4 O at 1.97 to 2.01 Å, where Zn had 4 O at 1.99 Å. At a charge of +2, with one unpaired electron and 83% of the atoms' spin on two O, it has 5 O at 1.89 to 2.02 Å, where Zn had 4 O at 1.99 Å, and lies 0.5 Å off the site, and one O atom has moved 1.1 Å off its site. At a charge of 0 the defect has the localised hole. 62% of its orbital is on one O, with 8% on one Zn nearby. The O's bond to Ga, of 1.93 Å, lengthens by 0.13 Å, its 2 bonds to Zn, of 1.96 Å, lengthen by 0.02 Å, and its bond to Li, of 1.99 Å, lengthens by 0.38 Å. The O moves 0.18 Å relative to those neighbours.", "These energies put the crystal 22 meV per atom above its competing phases of other formulas, which is within the functional's error, so it is taken as level with them, which narrows the chemical potentials' range or fixes them.", "At a charge of 0 the defect can capture an electron from the conduction-band bottom, which frees 2.20 eV. The atoms then move, by 2.2 amu^½ Å in mass-weighted distance, and give 0.85 eV to phonons, so the emission peaks at 1.35 eV. Of that relaxation, 0.30 eV is the correction for the cell's size, mostly for the ions' polarisation beyond it. The motion and its forces are only those within the cell. By the forces that set off that motion, the phonons' mean energy is 50 meV, and so the Huang–Rhys factor is 17. That makes the band 0.49 eV wide at half its height in the cold, and 0.56 eV at 300 K. The two states' parabolas cross 0.53 eV up, which is the classical barrier to capture without light. Any error in HSE06's gap passes into these energies. Stiff modes rule the phonons' mean energy, so the Huang–Rhys factor is a lower bound. In our tests in GaN, this method's emission peaks were 0.15 to 0.9 eV too low.", "The closed shell at a charge of +1 came out unstable beside a stable open one, from whose structure it wasn't started. So a lower form or spin of it may have been missed, and its energy and levels aren't settled. By this method a hole also traps itself in the perfect crystal, by perhaps 0.25 eV, so no more than the rest of its depth binds it to the defect.", "These numbers aren't settled, and are only for information. The charges that came out stable are +2, 0 and −1. With the Fermi level at the valence-band top, the formation energy came out at 1.73 eV at a charge of +1. Counted from the valence-band top, the runs put the level (+2/0) at 0.65 eV.", "O₂ is taken as no richer than at 1000 K and 1 bar, and all else is at 0 K. With the Fermi level less than 0.01 eV below the conduction-band bottom its energy is below zero, so it would form until it had pushed the Fermi level back.", "Its structure at a charge of +1 isn't described here, and may differ by bonds that are broken or made. Only the nearest neighbours are listed, so longer bonds may be left out. HSE06 often makes so wide a gap too narrow, by a few tenths of an eV or, in the widest, by over 2 eV, so levels may lie further from one edge or both than is given, and one just inside the true gap may be missed. The edges' error also passes into the formation energies of charged states, and of those with a shallow or localised carrier."]}, "run_times": {"this_property": ["Our DFT code, r²SCAN single point, 8 runs: from 4 s (7 atoms, 121 k-points) to 44 s (63 atoms, 1 k-point, spin-polarised, charged cell) on 4 vCPUs, summing to 3.1 min.", "Our DFT code, HSE06 single point with band energies (7 atoms, 121 k-points, bands at 3 k-points): 31 s on 16 vCPUs (AMD EPYC).", "Our DFT code, r²SCAN single point with band energies, 2 runs (7 atoms, 432 k-points): 5 s (bands at 4 k-points) and 11 s (bands at 19 k-points) on 4 vCPUs.", "Our DFT code, r²SCAN DFPT Γ-point phonons, permittivity and Born charges with their ground state (7 atoms, 256 k-points, 256-point k-mesh for the density and further k-points of its own for the field's response): 15 s on 16 vCPUs (AMD EPYC).", "pydefect, finite-size charge corrections, 30 runs: 1 to 4 s each on 4 vCPUs (AMD EPYC), summing to 67 s.", "Its runs, timed or not, include those on the perfect crystal, and any on an element, but not those behind its hull of competing phases."]}}